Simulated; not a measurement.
{"formula": "K2SrUTe4", "space_group": "P2/m", "property": "orbital make-up of the electronic states", "method": {"name": "r²SCAN+rVV10, with Löwdin's projections of the states", "program": "our DFT code", "known_error": "In our tests on 61 crystals, our DFT code and VASP agreed within 0.05 eV on a centre and 1 point on a share nine times in ten, but another choice of orbitals often changes a share by 10 to 60% of itself, and typically moves a centre by 0.1 eV, or by 0.3 for an early metal's d and 0.7 for a metal's p."}, "notes": ["Our DFT code projects the states on free atoms' orbitals, made orthogonal by Löwdin's method, and our own script averages over energy, so counts and shares are approximate.", "The remaining notes are on the crystal's structure and ground state.", "A partly filled 5f shell has several states in r²SCAN, and a calculation can end in one that is up to 0.1 eV per atom above the lowest, with another gap and another ranking of the magnetic orders.", "The ground state's moments on uranium are the spins alone, without the orbital moments that spin–orbit coupling brings. The real moments on uranium, and their order, may be quite different, or they may vanish.", "Spin–orbit coupling, which is left out, splits the 5f bands of uranium, and may change the band gap markedly.", "r²SCAN+rVV10 can choose the wrong magnetic order, or give one to a crystal that really has none."], "caution": "The crystal's structure or ground state is in some doubt; see the notes after the results.", "values": {"filled_shells": null, "shares_of_the_band_edges_percent": null}, "structure": {"cell": {"a": 8.042, "b": 4.644, "c": 8.466, "beta": 108.12}, "sites": [["K", "1a", 0, 0, 0], ["K", "1e", 0.5, 0.5, 0], ["Sr", "1f", 0, 0.5, 0.5], ["U", "1g", 0.5, 0, 0.5], ["Te", "2m", 0.2628, 0, 0.718], ["Te", "2n", 0.2777, 0.5, 0.2858]], "relaxed_in": "r²SCAN+rVV10", "starting_structure": "a calculated one from the Alexandria database"}, "ground_state": {"method": "r²SCAN+rVV10", "program": "our DFT code", "energy_above_hull_meV_per_atom": 8, "magnetic_order": "ferromagnetic"}, "notes_on_the_results": {"notes": ["A run for this analysis departs from the ground state's: the bands overlap by at least 0.44 eV where they had a gap of 0.35, though this report still divides filled states from empty ones at the valence-band top. So one of the two isn't converged, or they are in different states. For that reason its figures, which follow, don't count as the crystal's values. Filled states per atom, of the shells that this analysis covers, with their centre, and in brackets their mean energies around the 10% and the 90% mark: K 3p, 6.0 electrons at −14.63 eV (−14.94 to −14.33); U 6d, 2.4 electrons at −3.75 eV (−10.91 to −2.14); U 5f, 3.5 electrons at −1.21 eV (−2.20 to −0.22); Te 5s, 1.7 electrons at −10.86 eV (−11.26 to −10.48); Te 5p, 4.9 electrons at −2.41 eV (−3.47 to −1.59). Energies are from the valence-band top, and states are counted down to −12 eV, or −17 for K 3p, U 6d, Te 5s and Te 5p. A shell may have gaps between its marks, and a little weight in a distant band can pull either one far out. The d shell of U is wide enough to take in part of its neighbours' states, so its count can be too high. In reality the 5f states of U are much changed by spin–orbit coupling and by correlation, which are left out, so their figures are only a rough guide.", "A run for this analysis departs from the ground state's: the bands overlap by at least 0.44 eV where they had a gap of 0.35, though this report still divides filled states from empty ones at the valence-band top. So one of the two isn't converged, or they are in different states. For that reason its figures, which follow, don't count as the crystal's values. States within 0.3 eV of the valence-band top: 66% U 5f, 26% Te 5p, 3% Sr 4d, 1% U 6d and 1% Te 5s. The highest filled state itself is 52% Te 5p and 47% U 5f. The d shell of Sr is wide enough to take in part of its neighbours' states, so its share can be too high. States within 0.3 eV of the conduction-band bottom: 80% U 5f, 16% Te 5p and 1% Sr 4d. The lowest empty state itself is 81% U 5f, 11% Te 5p and 6% Sr 4d. The analysis covers only Sr 4d, U 6d, U 5f, Te 5s and Te 5p, so any other shell, such as the s of K, Sr and U, counts among the other orbitals, however large its part. The other spin's edge lies 0.56 eV below the top and 1.11 eV above the bottom. The top and the bottom have the same spin. In reality the 5f states of U are much changed by spin–orbit coupling and by correlation, which are left out, so their figures are only a rough guide.", "The remaining notes are on the crystal's structure and ground state.", "In r²SCAN+rVV10, a gap as narrow as this crystal's is often half the real one, or less."]}, "run_times": {"this_property": ["Our DFT code, r²SCAN+rVV10 single point with density of states, 4 runs (8 atoms, 672-point k-mesh for the density of states, spin-polarised): from 60 s (112 k-points) to 2.8 min (270 k-points) on 16 vCPUs, summing to 8.5 min.", "Of these, the runs added for the analysis of the shells (methods run: r²SCAN+rVV10) used 75 vCPU-minutes.", "Of these, the runs added for the analysis of the band edges (methods run: r²SCAN+rVV10) used 61 vCPU-minutes.", "A calculation may also rest on runs that weren't added for it."]}}